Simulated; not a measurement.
{"formula": "C8H18S2Te", "space_group": "C2/c", "property": "effective masses", "method": {"name": "r²SCAN+rVV10 without spin–orbit coupling or phonons, as the bare bands' conductivity masses, averaged over each edge's carriers at 300 K", "program": "The DFT code and BoltzTraP2 26.3.1"}, "notes": ["A carrier's mass is the harmonic mean over directions.", "The distance to the next band is the least at one k-point, among the states within 0.1 eV of the edge.", "A density-of-states mass gives the effective density of states at 300 K, and can lie under the conductivity mass where a band isn't parabolic.", "Spin–orbit coupling on its heavy atoms can change the masses markedly.", "Coordinates of k are in the reciprocal axes of the conventional cell.", "The remaining notes are on the crystal's structure and ground state.", "In a crystal of molecules, the gap in r²SCAN+rVV10 was typically 35 to 45% narrower than by G₀W₀ in our tests."], "caution": "Some of these results are doubtful; see the notes after them.", "structure": {"cell": {"a": 15.716, "b": 9.98, "c": 8.883, "beta": 123.76}, "sites": [["C", "8f", 0.1247, 0.1559, 0.4872], ["C", "8f", 0.1312, 0.2368, 0.6391], ["C", "8f", 0.1599, 0.1467, 0.7987], ["C", "8f", 0.2063, 0.3518, 0.6961], ["H", "8f", 0.0705, 0.073, 0.4444], ["H", "8f", 0.1023, 0.2184, 0.3696], ["H", "8f", 0.1092, 0.06, 0.7552], ["H", "8f", 0.1559, 0.2002, 0.9015], ["H", "8f", 0.2001, 0.1135, 0.5372], ["H", "8f", 0.1871, 0.4132, 0.5798], ["H", "8f", 0.2066, 0.4155, 0.7963], ["H", "8f", 0.2385, 0.1112, 0.8606], ["H", "8f", 0.2163, 0.1879, 0.2427], ["Te", "4e", 0, 0.55, 0.25], ["S", "8f", 0.0024, 0.2999, 0.9644]], "relaxed_in": "r²SCAN+rVV10", "starting_structure": "a measured one from the Crystallography Open Database"}, "values": {"electron_mass_mₑ": 1.9, "electron_masses_by_direction_mₑ": {"along c": 0.69, "normal to the bc plane": 13, "along b": 22}, "electron_density_of_states_mass_mₑ": 4.2, "effective_density_of_conduction_states_at_300_K_per_cm3": 2.1e+20, "conduction_bottom_at": "zone-boundary point k = (1, 0, 0)", "distance_to_the_next_conduction_band_eV": 0.63, "hole_mass_mₑ": 19, "hole_masses_by_direction_mₑ": {"along b": 16, "at 7° from c": 19, "at 7° from the normal to the bc plane": 23}, "hole_density_of_states_mass_mₑ": 8.9, "effective_density_of_valence_states_at_300_K_per_cm3": 6.7e+20, "valence_top_at": "Γ", "distance_to_the_next_valence_band_eV": 0.0}, "ground_state": {"method": "r²SCAN+rVV10", "program": "dft", "energy_above_hull_meV_per_atom": 34, "magnetic_order": "none"}, "notes_on_the_results": {"notes": ["The remaining notes are on the crystal's structure and ground state.", "Its volume ends 6% smaller than in the measured structure from which it began. The calculation leaves out thermal and zero-point expansion."], "on_the_method": {"known_error": "We have no test on crystals of molecules or on bands as narrow as its holes', whose masses depend strongly on the functional, and whose real carriers often hop as small polarons."}}, "run_times": {"this_property": ["r²SCAN+rVV10 single point with band energies, 5 runs (58 atoms, 24 k-points): from 9 s (bands at 32 k-points) to 32 s (bands at 320 k-points) on 16 vCPUs (AMD EPYC), summing to 1.9 min.", "BoltzTraP2, band interpolation and Boltzmann transport (58 atoms, 5 bands, 490 irreducible k-points): 5 s on 4 vCPUs (AMD EPYC).", "Together these used 30 vCPU-minutes."]}}